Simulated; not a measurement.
{"formula": "Ti2MnIr2AgAl2", "space_group": "P-4m2", "property": "relaxed structure and formation energy", "method": {"name": "r²SCAN", "program": "dft", "known_error": "On alloys and other crystals with few anions or none in our tests, it missed measured formation enthalpies by 0.05 eV per atom and volumes by 1.5% on average. Its competing phases and elements may have used any of our builds. Put on one zero, their energies agreed within 0.13 meV per atom in nine of ten, but about one magnetic run in fifty ended in another state."}, "notes": ["A learned potential took the relaxation's first steps, and DFT finished it. No distortion of lower symmetry was looked for, except any that an order of spins or orbitals brings, so the crystal may be unstable against one.", "The values with spin–orbit coupling rest on a further run, with no atom moved. All the others leave it out.", "The hull is built from a list of measured and predicted phases of these elements, in the same method. Most of those were relaxed by a learned potential and then loosely by DFT, which in a few left the potential's cell as it was.", "In our tests the cohesive energies of 22 transition metals missed by 0.4 eV per atom on average, and a compound carries its elements' errors in proportion.", "The states at the Fermi level are averaged over about 0.1 eV.", "A label such as Ir1 counts that element's sites, in the structure's order.", "Our list of phases has no other structure of this formula, so none was compared."], "values": {"formation_energy_eV_per_atom": -0.672, "energy_above_hull_meV_per_atom": 63, "cohesive_energy_eV_per_atom": 5.28, "band_gap_eV": 0.0, "states_at_fermi_level_per_eV_per_atom": 0.28, "unenhanced_sommerfeld_coefficient_mJ_per_K2_per_mol_of_atoms": 0.65, "density_g_per_cm3": 10.19, "volume_Å3_per_atom": 14.19, "magnetic_order": "none", "list_of_orders": [{"order": "no moments", "energy_meV_per_magnetic_atom": 0}, {"order": "parallel spins (2.9 μB on Mn)", "energy_meV_per_magnetic_atom": 296}], "formation_energy_with_spin_orbit_eV_per_atom": -0.666, "band_gap_with_spin_orbit_eV": 0.0, "states_at_fermi_level_with_spin_orbit_per_eV_per_atom": 0.28, "dimensions_of_bonding": 3, "is_polar": false, "nearest_neighbours_Å": {"Ti–Ir": 2.58, "Ti–Mn": 2.58, "Ir–Al": 2.61, "Mn–Al": 2.61, "Ag–Al": 2.68}, "neighbours": {"Ti": "2 Mn at 2.58 Å, 4 Ir (2 at 2.58 and 2 at 2.71 Å), 2 Ag at 2.71 Å and 5 Al (1 at 2.94 and 4 at 3.02 Å)", "Mn": "4 Ti at 2.58 Å, 4 Al at 2.61 Å and 6 Ir (4 at 3.02 and 2 at 3.11 Å)", "Ir1": "4 Ti at 2.58 Å, 4 Al at 2.61 Å, 4 Mn at 3.02 Å and 2 Ag at 3.11 Å", "Ir2": "4 Al at 2.68 Å, 4 Ti at 2.71 Å, 4 Ag at 3.02 Å and 2 Mn at 3.11 Å", "Ag": "4 Al at 2.68 Å, 4 Ti at 2.71 Å and 6 Ir (4 at 3.02 and 2 at 3.11 Å)", "Al": "2 Mn at 2.61 Å, 4 Ir (2 at 2.61 and 2 at 2.68 Å), 2 Ag at 2.68 Å and 5 Ti (1 at 2.94 and 4 at 3.02 Å)"}, "lowest_mixture_of_other_formulas": [{"formula": "TiMnIrAl", "space_group": "I-4m2", "share_of_atoms": 0.467, "formation_energy_eV_per_atom": -0.745, "structure_is_from": "OQMD"}, {"formula": "Ti13Ir8Al9", "space_group": "R3m", "share_of_atoms": 0.25, "formation_energy_eV_per_atom": -0.921, "structure_is_by_analogy": true}, {"formula": "Ag", "share_of_atoms": 0.125}, {"formula": "Ir2TiAl", "space_group": "I4/mmm", "share_of_atoms": 0.1, "formation_energy_eV_per_atom": -1.078, "structure_is_from": "OQMD"}, {"formula": "MnIr2Al4", "space_group": "R-3m", "share_of_atoms": 0.058, "formation_energy_eV_per_atom": -0.848, "structure_is_from": "Alexandria"}], "energy_above_that_mixture_meV_per_atom": 63}, "structure": {"cell": {"a": 4.276, "c": 6.211}, "sites": [["Ti", "2g", 0, 0.5, 0.2326], ["Mn", "1a", 0, 0, 0], ["Ir", "1b", 0.5, 0.5, 0], ["Ir", "1d", 0, 0, 0.5], ["Ag", "1c", 0.5, 0.5, 0.5], ["Al", "2g", 0, 0.5, 0.7595]], "relaxed_in": "r²SCAN", "before_relaxation": {"source": "a calculated one from the Open Quantum Materials Database", "space_group": "P-4m2", "cell": {"a": 4.291, "c": 6.247}, "sites": [["Ti", "2g", 0, 0.5, 0.2305], ["Mn", "1a", 0, 0, 0], ["Ir", "1b", 0.5, 0.5, 0], ["Ir", "1d", 0, 0, 0.5], ["Ag", "1c", 0.5, 0.5, 0.5], ["Al", "2g", 0, 0.5, 0.7574]]}}, "notes_on_the_results": {"notes": ["The formation energy is relative to ω-Ti (lower in r²SCAN than its usual form), antiferromagnetic δ-Mn (lower in r²SCAN than its usual form), fcc Ir, fcc Ag and fcc Al.", "This is the lowest state found from six collinear starts. The list's distances and energies, per Mn, are from rougher runs with fewer k-points, on the structure relaxed from parallel spins. With the two compared states relaxed and with the full k-points, this state lies 151 meV per Mn below parallel spins. Of the final runs with clear moments, the lowest is antiferromagnetic, with moments of up to 3.4 μB, and lies 101 meV per Mn above the ground state.", "Its electrons could fill whole bands, but these overlap the next by at least 1.10 eV."]}, "run_times": {"relaxation_and_ground_state": ["The learned potential PET-OMat, first guess at the structure, which DFT may not use (8 atoms): 8 s on 4 vCPUs (AMD EPYC).", "r²SCAN single point, 5 runs (8 atoms, spin-polarised): from 26 s (72 k-points) to 59 s (400 k-points, light settings) on 4 vCPUs (AMD EPYC), summing to 3.5 min.", "r²SCAN relaxation, 8 runs (spin-polarised): from 13 s (8 atoms, 294 k-points, 6 steps) to 38 s (16 atoms, 180 k-points, 6 steps) on 16 vCPUs, summing to 3.1 min.", "r²SCAN single point, 12 runs: from 9 s (8 atoms, 392 k-points, light settings) to 60 s (16 atoms, 196 k-points, spin-polarised, light settings) on 4 vCPUs (AMD EPYC), summing to 5.4 min.", "r²SCAN single point, 6 runs (16 atoms, spin-polarised): from 9 s (200 k-points, light settings) to 24 s (250 k-points, light settings) on 16 vCPUs (AMD EPYC), summing to 1.8 min.", "r²SCAN single point with band energies (8 atoms, 392 k-points, bands at 186 k-points): 20 s on 4 vCPUs (AMD EPYC).", "r²SCAN single point with density of states (8 atoms, 245 k-points, 1,960-point k-mesh for the density of states): 15 s on 4 vCPUs (AMD EPYC).", "r²SCAN+SOC single point with density of states (8 atoms, 245 k-points, 1,960-point k-mesh for the density of states): 28 s on 16 vCPUs (AMD EPYC).", "Together these used 2.1 vCPU-hours."]}}